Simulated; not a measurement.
{"formula": "CdCr2S4", "space_group": "Fd-3m", "property": "the paramagnet's gap, local moments and mass enhancement, from its d electrons' repulsion", "method": {"name": "DFT+DMFT, starting from the crystal as relaxed in r²SCAN", "program": "w2dynamics 1.1.5; Quantum ESPRESSO 7.5; TRIQS 4.0.2", "settings": {"double_counting": "following", "kelvin": 600, "anion_u": true}, "run_in": "r²SCAN+DMFT at 600 K", "by_quantity": ["band gap: r²SCAN+DMFT at 600 K, paramagnetic"], "in_general": "Dynamical mean-field theory solves open d shells' density–density repulsion by quantum Monte Carlo, without magnetic order, spin–orbit coupling or correlations between atoms. It starts from DFT, with a fixed U lowering anions' p levels. U is from linear response (±0.5 eV), and J 70% of the atom's. Gaps are mostly within 1 eV of measurement (Fe₂O₃'s is nearly doubled), γ within about threefold. Some Mott insulators stay metallic. Its bands are r²SCAN's, or PBEsol's if that loop fails, lets a d count run away or loses a high spin. In our tests its gaps on r²SCAN's and PBEsol's bands differed by up to about 0.8 eV, either way. On r²SCAN's its γ was lower in 9 of 10 metals, typically by 15%, and so further below measurement in 8. On r²SCAN's bands over a third of the high-spin oxides of Mn, Fe and Co didn't settle, and so got no values. On PBEsol's, the fluoride MnF₂'s gap is 2 to 4 eV too narrow. Quantum ESPRESSO gives the bands and U. TRIQS gives the orbitals and lattice sums, and w2dynamics the Monte Carlo, which TRIQS repeats. Our own scripts run the loop, fit the self-energy, and derive gaps, masses and γ.", "caveats": ["A broad band may give none, though it holds many states. The gap is found from a self-energy that is continued from imaginary frequencies, so gaps that differ by under about 0.4 eV may differ only by noise.", "Hund's coupling, the double counting and the use of a U on anions were chosen here to suit measured gaps, masses and heat capacities, perhaps including this crystal's."]}, "notes": ["DFT+DMFT of the paramagnet at 600 K, by w2dynamics and TRIQS on Quantum ESPRESSO's r²SCAN bands without spin (with a GGA's pseudopotentials). The p levels are lowered by a fixed U, from linear response in other compounds: 3 eV on S. The d shells have U from linear response in PBEsol and J at 70% of the free atom's: 4.5 and 0.70 eV for Cr."], "structure": {"origin_choice": 2, "cell": {"a": 10.284}, "sites": [["Cd", "8a", 0.125, 0.125, 0.125], ["Cr", "16d", 0.5, 0.5, 0.5], ["S", "32e", 0.2652, 0.2652, 0.2652]], "relaxed_in": "r²SCAN", "starting_structure": "a measured one from the Crystallography Open Database"}, "values": {"paramagnet's_state_by_DMFT_(insulator_semimetal_bad_metal_damped_metal_or_Fermi_liquid)": "insulator", "paramagnet's_gap_by_DMFT_in_eV": 1.9, "magnetic_ions'_share_of_the_states_at_the_poorer_edge_of_the_gap_by_DMFT_taken_as_0_if_there_is_no_gap_or_a_wide_band_sets_it_in_%": 61, "mass_enhancement_by_DMFT": null, "electronic_heat_capacity_coefficient_γ_by_DMFT_per_formula_unit_in_mJ/(mol_K²)": null, "paramagnet's_largest_lasting_local_moment_along_one_axis_by_DMFT_in_μB": 3.1, "largest_instantaneous_local_moment_along_one_axis_by_DMFT_in_μB": 3.28}, "notes_on_the_results": {"notes": ["The paramagnet is an insulator, with a gap of 1.9 eV, where the bands have none. In their nearest 0.5 eV, the main bodies of states are 61% Cr d on the filled side and 75% Cr d on the empty one.", "Cr's d shell holds 4.50 electrons with its share of the bonds (4.74 in the bands), and that number fluctuates by ±0.83. Electrons in each orbital, lowest level first: t₂g 1.05; t₂g 1.04 × 2; eg 0.68 × 2.", "Cr's moment is 3.28 μB at any instant, as a root mean square along one axis, and 3.08 μB of that lasts rather than being screened. Its d states peak at about −1.4, +1.5 and +2.4 eV from the middle of the gap. Peaks that lie over 1 eV away are rough, and may merge. A broad band may give none, though it holds many states. The gap is found from a self-energy that is continued from imaginary frequencies, so gaps that differ by under about 0.4 eV may differ only by noise."]}, "run_times": {"this_calculation": ["Quantum ESPRESSO, DFPT@PBEsol linear-response Hubbard U with its ground state (14 atoms, 1 perturbed atom, coarse k- and q-meshes): 1.7 min on 16 vCPUs (Intel Xeon)."]}}